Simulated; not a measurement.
{"formula": "CaCrP4O12", "space_group": "C2/c", "property": "band gap", "method": {"name": "HSE06, without phonons or spin–orbit coupling", "program": "dft", "known_error": "In our tests on 44 magnetic insulators of 3d metals, HSE06 missed the measured gap, mostly an edge of absorption, by 0.7 eV on average, and was usually too wide."}, "notes": ["HSE06's band edges were sought on its k-mesh, at points where the ground state's bands lie at or near their edges, and where its own levels pointed to a narrower gap. So a place that symmetry doesn't fix is usually taken from those bands, and is only rough.", "Excitations within a partly filled d shell can absorb light far below this gap.", "Coordinates of k are in the reciprocal axes of the conventional cell.", "The remaining notes are on the crystal's structure and ground state.", "r²SCAN+U can choose the wrong magnetic order, or give one to a crystal that really has none."], "caution": "The crystal's structure or ground state is in some doubt; see the notes after the results.", "structure": {"cell": {"a": 12.284, "b": 8.785, "c": 10.228, "beta": 120.21}, "sites": [["Ca", "4e", 0, 0.5432, 0.25], ["Cr", "4c", 0.25, 0.25, 0], ["P", "8f", 0.0037, 0.2233, 0.4735], ["P", "8f", 0.1897, 0.0074, 0.7057], ["O", "8f", 0.0391, 0.3594, 0.4198], ["O", "8f", 0.0592, 0.2462, 0.9333], ["O", "8f", 0.082, 0.116, 0.1684], ["O", "8f", 0.1266, 0.1218, 0.5654], ["O", "8f", 0.2053, 0.4315, 0.8027], ["O", "8f", 0.2171, 0.0849, 0.8473]], "relaxed_in": "r²SCAN+U (U = 1 eV on Cr)", "starting_structure": "a calculated one from the Materials Project"}, "values": {"band_gap_eV": 4.03, "gap_type": "direct", "valence_top_at": "near k = (0.47, 0, −0.03)", "conduction_bottom_at": "near k = (0.47, 0, −0.03)", "least_direct_gap_eV": 4.03, "sizes_of_the_largest_moments_within_atomic_spheres_μB": {"Cr": 3.15}}, "ground_state": {"method": "r²SCAN+U", "program": "dft", "energy_above_hull_meV_per_atom": 35, "band_gap_eV": 2.07, "magnetic_order": "ferromagnetic", "kind_of_order_is_decided_in_this_method": false}, "notes_on_the_results": {"notes": ["Both edges belong to the majority spin.", "The valence bands are as high at Γ, to within 0.01 eV.", "The remaining notes are on the crystal's structure and ground state.", "The magnetic order is undecided, since the lowest states are too close to rank with confidence."]}, "run_times": {"this_property": ["HSE06 single point with band energies (36 atoms, 16 k-points, bands at 6 k-points, spin-polarised): 1.9 min on 16 vCPUs (AMD EPYC)."]}}